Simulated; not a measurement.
{"formula": "CdZnTeSe", "space_group": "R3m", "property": "orbital make-up of the electronic states", "method": {"name": "r²SCAN+rVV10, with Löwdin's projections of the states", "program": "our DFT code", "known_error": "In our tests on 61 crystals, our DFT code and VASP agreed within 0.05 eV on a centre and 1 point on a share nine times in ten, but another choice of orbitals often changes a share by 10 to 60% of itself, and typically moves a centre by 0.1 eV, or by 0.3 for an early metal's d and 0.7 for a metal's p."}, "notes": ["Our DFT code projects the states on free atoms' orbitals, made orthogonal by Löwdin's method, and our own script averages over energy, so counts and shares are approximate.", "A shell's centre is the mean energy of the middle 80% of its filled states, over all its element's atoms, and its marks are the means around their 10% and 90% points. Its count includes its share of the bonds, so a formally empty shell has one too.", "In our tests against measurement (in arXiv:1505.05245 and arXiv:2007.11150), r²SCAN put the d states of Zn and Cd 1.6 to 3.2 eV too high.", "Energies are from the valence-band top, and states are counted down to −17 eV. A shell may have gaps between its marks, so its centre is a mean and needn't be a level. Weight in a distant band can pull a mark far out, and the centre too.", "The shares of the highest filled and the lowest empty state are means over any states that are degenerate with them. Those within 0.3 eV can differ, since a flatter band nearby can outweigh that state.", "These states are calculated without spin–orbit coupling, which would split Se 4p and Te 5p.", "The remaining notes are on the crystal's structure and ground state.", "Without spin–orbit coupling, a narrow gap in r²SCAN+rVV10 of a compound of Sb, Te, Hg or Tl can be too wide as well as too narrow.", "With spin–orbit coupling a gap in r²SCAN+rVV10 is usually too narrow, so it needn't be nearer the real one than the gap without."], "caution": "Some of these results are doubtful; see the notes after them.", "structure": {"cell": {"a": 4.308, "c": 21.078}, "sites": [["Cd", "3a", 0, 0, 0], ["Zn", "3a", 0, 0, 0.4918], ["Te", "3a", 0, 0, 0.8666], ["Se", "3a", 0, 0, 0.3761]], "relaxed_in": "r²SCAN+rVV10", "starting_structure": "a calculated one from the Alexandria database"}, "values": {"filled_shells": {"Cd 4d": {"electrons_per_atom": 10.0, "centre_eV": -8.28, "lower_mark_eV": -8.5, "upper_mark_eV": -8.0}, "Zn 3d": {"electrons_per_atom": 10.0, "centre_eV": -6.67, "lower_mark_eV": -6.8, "upper_mark_eV": -6.5}, "Te 5s": {"electrons_per_atom": 1.9, "centre_eV": -10.97, "lower_mark_eV": -11.4, "upper_mark_eV": -7.8}, "Te 5p": {"electrons_per_atom": 5.1, "centre_eV": -2.2, "lower_mark_eV": -4.9, "upper_mark_eV": -0.7}, "Se 4p": {"electrons_per_atom": 5.2, "centre_eV": -2.49, "lower_mark_eV": -5.1, "upper_mark_eV": -1.0}}, "shares_within_0.3_eV_of_the_valence_band_top_percent": {"Te 5p": 69, "Se 4p": 23, "Zn 3d": 3, "Cd 4d": 2, "the rest": 3}, "shares_within_0.3_eV_of_the_conduction_band_bottom_percent": {"Te 5s": 8, "Se 4p": 7, "Te 5p": 5, "the rest": 80}, "shares_of_the_highest_filled_state_percent": {"Te 5p": 72, "Se 4p": 21, "Zn 3d": 3, "Cd 4d": 2, "the rest": 2}, "shares_of_the_lowest_empty_state_percent": {"Te 5s": 10, "Se 4p": 1, "Te 5p": 1, "the rest": 87}}, "ground_state": {"method": "r²SCAN+rVV10", "program": "our DFT code", "energy_above_hull_meV_per_atom": 32, "magnetic_order": "none"}, "notes_on_the_results": {"notes": ["The rest of the states lies in shells that aren't named, such as most elements' outer s, or in no orbital, as between the atoms. At the conduction-band bottom it is so large that the named shells are a poor description. Most metals' empty p shells aren't projected on, so their neighbours' counts and shares take in part of that weight."]}, "run_times": {"this_property": ["Our DFT code, r²SCAN+rVV10 single point with density of states (4 atoms, 7×7×7 k-mesh, 15×15×15 k-mesh for the density of states): 19 s on 16 vCPUs (AMD EPYC)."]}}